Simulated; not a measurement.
{"formula": "V7Au", "space_group": "Pm-3", "property": "optical response and colour of a metal", "method": {"name": "r²SCAN", "program": "dft", "known_error": "In our tests on 21 metals, its reflectance near 633 nm missed the measured one by 4 percentage points in the median, but by 19 to 28 in copper, TiN and AuAl₂, and in an earlier test by 38 in VN."}, "notes": ["The spectrum is that of independent particles, without local fields or spin–orbit coupling. The free electrons' damping isn't calculated, but taken as 0.1 eV. The transitions between bands are smeared by 0.1 eV, and their lifetimes, which would smooth peaks and dips, are left out.", "A reflectance is a flat surface's at normal incidence, and the colour is that of its mirror reflection in daylight. They and ε are means over polarisations. The film is free-standing and has that mean ε, and the sunlight is AM1.5G. The sphere is far smaller than the wavelength, and a value for a range is a mean over photon energy. The dip is the lowest clear local minimum from 390 to 750 nm, and its place is only rough.", "The lowest plasmon is taken as the first energy at which ε₁ rises through zero with an ε₂ under 2, or under 5 if that zero is sharp. The strongest peak of energy loss can lie far higher. Over 8 eV ε₁ often grazes zero, so the plasmon can be many eV wide, and another zero could have counted. Its energy hasn't been tested against measurement."], "structure": {"cell": {"a": 4.793}, "sites": [["V", "1a", 0, 0, 0], ["V", "6f", 0.242, 0, 0.5], ["Au", "1b", 0.5, 0.5, 0.5]], "relaxed_in": "r²SCAN", "starting_structure": "a guess, made by putting other elements into another crystal's structure, and relaxing or resizing it with learned potentials"}, "values": {"unscreened_plasma_energy_of_free_electrons_eV": 3.95, "lowest_plasmon_eV": 11.64, "interband_onset_eV": null, "reflectance_percent": {"450 nm": 58, "550 nm": 61, "633 nm": 66, "650 nm": 67}, "permittivity_at_633_nm": {"ε1": -9.8, "ε2": 27}, "dip_in_reflectance": {"wavelength_nm": 410, "reflectance_percent": 54}, "interband_ε2": {"0.5 eV": 73, "0.75 eV": 67, "1 eV": 65, "1.25 eV": 47, "1.5 eV": 48, "2 eV": 26, "3 eV": 19, "5 eV": 7.6}, "plasmonic_quality_−ε1/ε2_at_633_nm": 0.36, "colour_CIELAB": {"L*": 82, "a*": 3, "b*": 4, "C*": 4}, "sunlight_absorbed_by_an_opaque_piece_percent": 34, "daylight_through_a_10_nm_film_percent": 17, "absorption_of_a_small_sphere_in_water_um2_per_um3": {"400 to 700 nm": 12, "700 to 1350 nm": 2.9}, "mean_interband_ε2_from_800_to_2500_nm": 59}, "ground_state": {"method": "r²SCAN", "program": "dft", "energy_above_hull_meV_per_atom": 0, "magnetic_order": "none"}, "notes_on_the_results": {"notes": ["The mean ε₁ first rises through zero at 0.75 eV, but with an ε₂ of 70 that is too damped to count as a plasmon. The lowest zero that is sharp, or has little loss, is the plasmon at 11.64 eV.", "The mean ε₂ of the transitions between bands is already over 1 at 0.3 eV, the lowest energy that is looked at, so no onset is given. A clear window, in which it stays under 1 just above the plasmon, is looked for only where the plasmon lies under 5 eV.", "The absorption of a small sphere of it in water has no strong, clear peak between 0.5 and 5 eV, but rises to 52 μm² per μm³ by 5 eV. The sphere's plasmon needs ε₁ near −3.5 and a small ε₂."]}, "run_times": {"this_property": ["r²SCAN single point with independent-particle optics (8 atoms, 9×9×9 k-mesh, 127 bands, k·p interpolation between the k-points): 52 s on 4 vCPUs (AMD EPYC)."]}}